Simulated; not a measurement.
{"formula": "Mg5Au6In", "space_group": "Immm", "property": "Bader charges", "method": {"name": "r²SCAN, with Bader's analysis of the density", "program": "our DFT code", "known_error": "In our tests on over 100 crystals, our DFT code's and VASP's mean charges of an element differed by 0.01 e in the median, and by about 0.3 e at most, in perchlorates, where our DFT code's match a calculation with all the electrons."}, "notes": ["Sites are numbered by element in the order of the structure's list, and are given only where an element's atoms differ by 0.05 e or more.", "A Bader charge is not an oxidation state: in a salt it's usually smaller, and in an alloy it also counts how the atoms share the space.", "Our own script averages the atoms' charges, and gives any maximum of the density on a bond between two like atoms of a non-metal or metalloid to those atoms.", "Electrons between the atoms, as in an electride, count as an atom's unless the density has a maximum there.", "The values leave out spin–orbit coupling."], "structure": {"cell": {"a": 4.625, "b": 6.688, "c": 13.869}, "sites": [["Mg", "2a", 0, 0, 0], ["Mg", "4i", 0, 0, 0.3359], ["Mg", "4j", 0.5, 0, 0.1683], ["Au", "4h", 0, 0.2654, 0.5], ["Au", "8l", 0, 0.242, 0.1714], ["In", "2d", 0.5, 0, 0.5]], "relaxed_in": "r²SCAN", "starting_structure": "a calculated one from the Alexandria database"}, "values": {"mean_charges_e": {"Mg": 1.63, "Au": -1.45, "In": 0.56}, "charges_of_unlike_sites_e": {"Au1": -1.41, "Au2": -1.47}, "mean_basin_volumes_Å3": {"Mg": 5.7, "Au": 28.0, "In": 18.0}}, "ground_state": {"method": "r²SCAN", "program": "our DFT code", "energy_above_hull_meV_per_atom": 6, "magnetic_order": "none"}, "run_times": {"this_property": ["Our DFT code, r²SCAN single point with Bader charges (12 atoms, 432 k-points): 10 s on 16 vCPUs (AMD EPYC)."]}}